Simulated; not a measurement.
{"formula": "Tl2Mn3Br8", "space_group": "C2/m", "property": "effective masses", "method": {"name": "r²SCAN+U+rVV10 without spin–orbit coupling or phonons, as the bare bands' conductivity masses, averaged over each edge's carriers at 300 K", "program": "The DFT code and BoltzTraP2 26.3.1"}, "notes": ["A carrier's mass is the harmonic mean over directions.", "The distance to the next band is the least at one k-point, among the states within 0.1 eV of the edge.", "The masses are averaged over magnetic domains.", "Spin–orbit coupling on its heavy atoms can change the masses markedly.", "The moments are held in their order, which a real crystal may have lost at 300 K. Another order, even of nearly the same energy, can halve or double a heavy mass.", "These masses can depend strongly on the U, and with the same U two codes differed by a quarter in one of our tests. Real carriers in such a crystal may hop as small polarons, which are left out.", "The remaining notes are on the crystal's structure and ground state.", "In our tests on five chlorides and bromides, the gap in r²SCAN with a U was up to 1.5 eV too narrow.", "With spin–orbit coupling a gap in r²SCAN+U+rVV10 is usually too narrow, so it needn't be nearer the real one than the gap without.", "r²SCAN+U+rVV10 can choose the wrong magnetic order, or give one to a crystal that really has none."], "caution": "Some of these results are doubtful; see the notes after them.", "structure": {"cell": {"a": 15.864, "b": 7.86, "c": 6.881, "beta": 106.99}, "sites": [["Tl", "4i", 0.2601, 0, 0.8335], ["Mn", "2a", 0, 0, 0], ["Mn", "4h", 0, 0.2603, 0.5], ["Br", "4i", 0.0993, 0, 0.3977], ["Br", "4i", 0.3916, 0, 0.5539], ["Br", "8j", 0.096, 0.2396, 0.8918]], "relaxed_in": "r²SCAN+U+rVV10 (U = 1.7 eV on Mn)", "starting_structure": "a calculated one from the Alexandria database"}, "values": {"electron_mass_mₑ": 4.8, "electron_masses_by_direction_mₑ": {"at 11° from the normal to the bc plane": 3.4, "at 11° from c": 5.0, "along b": 7.4}, "electron_density_of_states_mass_mₑ": 4.8, "effective_density_of_conduction_states_at_300_K_per_cm3": 2.7e+20, "distance_to_the_next_conduction_band_of_its_spin_eV": 0.01, "hole_mass_mₑ": 2.7, "hole_masses_by_direction_mₑ": {"at 20° from [10−1]": 1.8, "at 25° from [101]": 3.3, "along b": 4.5}, "hole_density_of_states_mass_mₑ": 3.4, "effective_density_of_valence_states_at_300_K_per_cm3": 1.6e+20, "distance_to_the_next_valence_band_of_its_spin_eV": 0.01}, "ground_state": {"method": "r²SCAN+U+rVV10", "program": "dft", "energy_above_hull_meV_per_atom": 49, "magnetic_order": "antiferromagnetic"}, "notes_on_the_results": {"notes": ["The magnetic cell is twice as large as the crystal's primitive cell. That folds the bands, so the next band can be the same one, brought from another wavevector."], "on_the_method": {"known_error": "We have no test on magnets or on bands as narrow as its electrons', whose masses depend strongly on the functional and the U, and whose real carriers often hop as small polarons."}}, "run_times": {"this_property": ["r²SCAN+U+rVV10 single point with band energies, 8 runs (26 atoms, 64 k-points, spin-polarised): from 21 s (bands at 2 k-points) to 3.6 min (bands at 160 k-points) on 16 vCPUs, summing to 13 min.", "BoltzTraP2, band interpolation and Boltzmann transport (26 atoms, 30 bands, 521 irreducible k-points): 6 s on 4 vCPUs (AMD EPYC).", "Together these used 3.6 vCPU-hours."]}}